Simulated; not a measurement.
{"formula": "CH3LaO7S", "space_group": "P4_3", "property": "spin–orbit splittings at the band edges", "method": {"name": "r²SCAN with spin–orbit coupling", "program": "dft", "known_error": "In our tests on 11 semiconductors with no atom heavier than tellurium, r²SCAN's split-off energies were typically 5% under the measured ones (in Carrier and Wei, arXiv:cond-mat/0403409), while its gaps are usually too narrow, and its spin splittings have had only one test against measurement (Sakano et al., arXiv:1205.3005)."}, "notes": ["The bands, and so the gap, were made self-consistent with spin–orbit coupling, with no atom moved.", "The remaining notes are on the crystal's structure and ground state.", "The gap in r²SCAN+rVV10 is typically 20 to 30% too narrow, by our tests."], "structure": {"cell": {"a": 6.938, "c": 11.735}, "sites": [["La", "4a", 0.104, 0.3474, 0], ["H", "4a", -0.0042, 0.8268, 0.9583], ["H", "4a", 0.1768, 0.589, 0.7733], ["H", "4a", 0.3738, 0.5299, 0.8225], ["C", "4a", 0.0829, 0.8363, 0.0361], ["S", "4a", 0.2605, 0.3828, 0.3101], ["O", "4a", 0.0011, 0.8656, 0.3211], ["O", "4a", 0.1348, 0.4685, 0.3971], ["O", "4a", 0.1445, 0.3124, 0.2129], ["O", "4a", 0.1275, 0.6854, 0.0888], ["O", "4a", 0.2161, 0.6369, 0.6096], ["O", "4a", 0.24, 0.5548, 0.8443], ["O", "4a", 0.399, 0.5326, 0.2713]], "relaxed_in": "r²SCAN+rVV10", "starting_structure": "a measured one from the Crystallography Open Database"}, "values": {"r²SCAN_gap_without_the_coupling_eV": 5.0, "r²SCAN_gap_with_the_coupling_eV": 5.0, "valence_top_at": "M", "conduction_bottom_at": "M", "valence_spin_splitting_meV": 0, "valence_spin_splitting_coefficient_α_eV_Å": "under 0.05", "conduction_spin_splitting_meV": 6, "conduction_spin_splitting_coefficient_α_eV_Å": "under 0.05"}, "ground_state": {"method": "r²SCAN+rVV10", "program": "dft", "energy_above_hull_meV_per_atom": 29, "magnetic_order": "none"}, "notes_on_the_results": {"notes": ["Without the coupling, neither edge is a threefold level that lies clear of the other bands, so no split-off energy is given.", "Spins at the valence edge: the band's two branches lie within 1 meV of each other. Near M they have no splitting that is linear in k, or one with a coefficient under 0.05 eV Å.", "Spins at the conduction edge: the band's two branches lie 5.9 meV apart. The edge lies 0.075 Å⁻¹ from M, where time reversal makes them meet, and under 1 meV lower than the band there. Near M they have no splitting that is linear in k, or one with a coefficient under 0.05 eV Å. The fit gives about 0.041, which is too small to be resolved here."]}, "run_times": {"this_property": ["r²SCAN single point (52 atoms, 16 k-points): 23 s on 4 vCPUs (AMD EPYC).", "r²SCAN single point (52 atoms, 64 k-points): 18 s on 16 vCPUs (AMD EPYC).", "r²SCAN single point with band energies, 3 runs (52 atoms, 16 k-points): from 25 s (bands at 18 k-points) to 32 s (bands at 40 k-points) on 16 vCPUs (AMD EPYC), summing to 84 s.", "r²SCAN+SOC single point with band energies (52 atoms, 16 k-points, with a search for the band edges over many further k-points): 2.9 min on 16 vCPUs (AMD EPYC).", "Together these used 75 vCPU-minutes."]}}